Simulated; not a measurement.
{"formula": "(NH4)2(N2H6)(SO4)2", "space_group": "P-1", "property": "band gap under pressure", "method": {"name": "r²SCAN+rVV10, from cells of slightly less and more volume with the shape and atoms relaxed, at 0 K", "program": "dft", "known_error": "In our tests of r²SCAN on nine mostly stiff crystals without moments, the gap's dE/d ln V was on average 1.0 eV from the measured one and its dE/dP 7 meV per GPa, though a soft crystal's error per GPa can be many times that."}, "notes": ["Its molecules, chains or layers are only weakly bound to one another, so the modulus, and any slope per GPa, is rough.", "The remaining notes are on the crystal's structure and ground state.", "In a crystal of molecules, the gap in r²SCAN+rVV10 was typically 35 to 45% narrower than by G₀W₀ in our tests."], "structure": {"cell": {"a": 5.569, "b": 5.554, "c": 8.439, "alpha": 71.4, "beta": 73, "gamma": 65.05}, "sites": [["N", "2i", 0.0659, 0.3645, 0.4867], ["N", "2i", 0.1866, 0.7149, 0.9132], ["H", "2i", 0.0054, 0.7404, 0.8879], ["H", "2i", 0.0801, 0.7176, 0.5019], ["H", "2i", 0.1837, 0.3662, 0.3667], ["H", "2i", 0.1829, 0.2522, 0.5808], ["H", "2i", 0.1805, 0.6799, 0.0407], ["H", "2i", 0.2262, 0.8924, 0.8559], ["H", "2i", 0.3434, 0.5564, 0.8662], ["S", "2i", 0.4154, 0.8762, 0.2749], ["O", "2i", 0.2953, 0.1676, 0.1907], ["O", "2i", 0.2852, 0.2063, 0.7641], ["O", "2i", 0.3227, 0.8382, 0.4621], ["O", "2i", 0.3372, 0.7035, 0.2128]], "relaxed_in": "r²SCAN+rVV10", "starting_structure": "a calculated one from the Materials Project"}, "values": {"gap_slope_with_pressure_meV_per_GPa": 142, "gap_slope_with_log_volume_eV": -3.65, "least_direct_gap_slope_with_log_volume_eV": -3.57, "hydrostatic_bulk_modulus_GPa": 25.8}, "ground_state": {"method": "r²SCAN+rVV10", "program": "dft", "energy_above_hull_meV_per_atom": 45, "band_gap_eV": 6.06, "magnetic_order": "none"}, "notes_on_the_results": {"notes": ["With 2% less and more volume (steps of 0.02 in ln V), and the shape and atoms relaxed, the pressure changes by +0.56 and −0.47 GPa, which is a bulk modulus of 25.8 GPa. Each 1% of volume changes a by 0.18%, b by 0.16% and c by 0.24%, and the angles too.", "The r²SCAN+rVV10 gap changes by +73 meV when squeezed and by −73 meV when stretched, so dE/d ln V is −3.65 eV and dE/dP is 141.6 meV per GPa.", "The least direct gap changes by +72 meV when squeezed and by −71 meV when stretched, so its dE/d ln V is −3.57 eV and its dE/dP is 138.3 meV per GPa."]}, "run_times": {"this_property": ["r²SCAN+rVV10 relaxation in a fixed cell, 11 runs (28 atoms, 210 k-points): from 16 s (1 step) to 77 s (7 steps) on 16 vCPUs (Intel Xeon), summing to 7.7 min.", "r²SCAN+rVV10 single point with band energies, 3 runs (28 atoms, 48 k-points, bands at 95 k-points): 11 to 12 s each on 16 vCPUs (Intel Xeon), summing to 34 s.", "Together these used 2.2 vCPU-hours."]}}